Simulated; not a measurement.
{"material": "amorphous SiO₂/largely crystalline HfO₂ with an oxide layer of 75% Sr and 25% Zr", "family": "dipole layers between amorphous silica and largely crystalline hafnia", "design": {"dopant": "Sr", "codopant": "Zr", "share": 25}, "added_cations_1e14_per_cm2": {"Sr": 5.44, "Zr": 1.81}, "method": "Learned potentials made this structure. NEP89 quenched the two films, and PET-MAD relaxed them, and then, with every mass set to 25 u, melted the middle of the stack at 5000 K, held it at 3200 K for 4.5 ps, cooled it to 1400 K in 9 ps and then to 100 K, and relaxed it. r²SCAN at 500 eV (PAW, Γ point, dipole correction) then relaxed it for up to 12 steps, towards 0.12 eV/Å. Atoms tagged 0 stayed where the potentials put them, and those tagged 2 moved as one body. The undoped stacks' and crystalline oxides' values were calculated beforehand in the DFT code, with the same PAW files. A threshold shift is the vacuum step of a blank, which is the same stack with a layer of HfO₂, less this stack's.", "check_against_measurements": "This method missed its check: for six elements, differences between mean shifts were 0.32 V off, where 0.25 was allowed and predicting no change gives 0.44. That supports a large change's direction, and not its size. The other quantities are unchecked. Measured with Sr alone, in other stacks: the most negative of five caps of unknown dose (Kirsch et al., Applied Physics Letters, 2008), whose shifts were 0.25 to 0.6 V in size (Sivasubramani et al., VLSI Symposium 2007). No measured shift was compared for Zr.", "limits": "There is no silicon channel, gate metal or fixed charge, and the layer was put at the interface by hand. The potentials have no explicit long-range electrostatics. PET-MAD's energies favour large dipoles more than r²SCAN's do, so it probably exaggerates differences between layers. The slab's free faces can set its gap. The melt's height is fixed by an assumed volume for each oxide, which the added thickness mostly repeats.", "note": "This is one small glass. Its step scatters from glass to glass by 0.6 to 1.2 V, depending on the layer, so only the mean of many is a prediction. A state's shares are as the DFT code divides it among the atoms, and another division would give other shares.", "zero_of_the_shifts": "The blank only adds HfO₂ to HfO₂, which should shift nothing, yet its vacuum step lies 0.26 ± 0.05 V from that of the stack with no layer, for an unknown cause. So the zero of these shifts is unsure by about that much, and those from the blank were mostly more negative than the measured ones.", "threshold_shift_of_all_cells_V": {"mean": -1.057, "standard_error": 0.075, "cells": 128, "mean_from_the_stack_with_no_layer": -0.793}, "r2SCAN": {"vacuum_step_hafnia_less_silica_eV": 1.08, "slab_gap_eV": 3.265, "highest_filled_state_shares": {"O": 0.95, "Si": 0.0, "Hf": 0.05, "Sr": 0.0, "Zr": 0.0}, "lowest_empty_state_shares": {"O": 0.66, "Si": 0.32, "Hf": 0.0, "Sr": 0.02, "Zr": 0.0}, "threshold_shift_V": -2.498, "largest_force_left_eV_per_angstrom": 0.458, "dopants": {"Sr": {"effective_coordination_number": 5.15, "oxygen_bond_angstrom": 2.533, "share_of_its_oxygens_on_Si": 0.77, "share_of_its_oxygens_on_Hf": 0.27}, "Zr": {"effective_coordination_number": 4.94, "oxygen_bond_angstrom": 2.09, "share_of_its_oxygens_on_Si": 0.33, "share_of_its_oxygens_on_Hf": 0.67}}, "Si_O_Si_bridges": 41, "oxygens_on_one_Si": 14, "O_O_bonds": 0}, "structure_from_the_learned_potentials": {"cell_angstrom": [10.5, 10.5, 29.0], "elements": "O O O O O O Si O O O O O Si Si O O Si O O Si O O Si Si O O O Si O Si Si O O O O O Si O O O Si O O Si Si Si O Si Si Si Si Si O O Si Si O O O O O Si O O Si O O O O O O O Hf O Hf Hf O Hf Hf Hf O Hf O O O O O O O Hf Hf O Hf Hf O O O O Hf O O O Hf O O O O Hf O O O O O Hf O O O Hf Hf Hf O Hf O O O Hf Hf O O O O O O O O O O Hf Hf O O O Hf O Sr O O Sr O O Sr O Sr O O O Sr O Zr Zr O Sr", "tags": "110111010000111101000011111101010110011010100010111110011111100110000001211121212222122121212111212211212112111221112111122221221122122221211122111111111111111111", "positions_angstrom": [[6.68, 4.255, 14.668], [4.474, 1.417, 13.165], [5.738, 10.232, 6.328], [0.859, 6.254, 13.901], [9.039, 5.16, 13.658], [4.124, 0.374, 10.793], [6.43, 6.566, 7.557], [2.107, 5.457, 16.15], [1.25, 0.537, 7.441], [0.655, 1.933, 5.321], [3.642, 8.702, 6.767], [6.142, 5.999, 9.078], [6.966, 0.174, 15.563], [5.158, 6.866, 10.043], [10.071, 1.356, 9.159], [6.328, 10.266, 11.962], [0.728, 7.141, 7.958], [2.182, 1.722, 9.581], [9.621, 7.134, 5.411], [8.644, 1.46, 8.296], [10.139, 5.967, 7.715], [3.02, 0.403, 5.648], [3.71, 7.136, 12.451], [8.506, 1.628, 13.472], [4.73, 8.344, 12.833], [7.212, 0.974, 14.124], [7.419, 7.843, 12.71], [0.166, 4.95, 13.198], [0.461, 9.756, 5.216], [6.216, 8.667, 12.112], [0.999, 1.764, 8.478], [4.496, 6.139, 11.366], [2.16, 6.698, 7.305], [0.81, 7.396, 9.574], [7.236, 4.489, 11.024], [4.944, 6.432, 6.842], [1.363, 0.512, 5.825], [7.795, 2.409, 9.318], [9.726, 0.644, 13.05], [7.773, 0.113, 8.07], [3.159, 0.334, 9.563], [8.379, 9.39, 5.899], [8.329, 2.316, 11.994], [7.14, 9.61, 6.956], [4.124, 10.233, 6.706], [3.674, 7.267, 7.477], [5.87, 2.275, 11.154], [10.28, 2.947, 6.306], [2.131, 6.444, 14.898], [0.279, 9.859, 13.078], [1.391, 8.461, 10.686], [7.339, 2.94, 10.823], [0.909, 3.624, 13.721], [0.056, 8.493, 7.362], [9.87, 8.713, 5.909], [5.212, 0.948, 11.856], [0.158, 9.001, 11.609], [2.431, 7.725, 11.683], [0.129, 4.917, 11.601], [10.248, 8.979, 14.305], [8.969, 2.748, 14.579], [9.252, 5.818, 6.359], [8.962, 2.128, 6.844], [6.021, 8.111, 10.562], [8.276, 4.23, 14.824], [9.746, 4.379, 5.715], [3.961, 7.389, 9.072], [6.796, 8.162, 7.62], [7.65, 5.815, 6.764], [4.055, 0.388, 8.199], [0.745, 3.134, 7.621], [2.116, 9.614, 9.777], [5.405, 6.659, 22.254], [8.744, 4.259, 19.343], [5.431, 0.3, 18.534], [9.193, 5.953, 17.878], [5.404, 2.775, 23.727], [7.199, 8.208, 19.618], [3.654, 4.071, 23.357], [1.897, 0.38, 18.317], [1.905, 2.776, 23.73], [7.156, 9.322, 23.355], [0.155, 0.292, 21.969], [7.154, 2.821, 21.773], [0.078, 9.711, 18.079], [5.407, 8.027, 23.725], [5.404, 10.467, 23.779], [1.639, 0.101, 16.31], [3.652, 2.82, 21.772], [2.049, 5.671, 18.324], [3.654, 9.321, 23.355], [8.887, 9.462, 19.883], [7.152, 4.071, 23.357], [0.053, 3.17, 19.561], [5.405, 9.382, 19.987], [0.307, 4.571, 17.975], [3.654, 0.293, 21.965], [3.757, 3.258, 15.254], [8.902, 6.657, 22.255], [0.158, 8.072, 21.769], [1.89, 9.449, 19.82], [8.939, 1.764, 20.109], [0.155, 9.319, 23.356], [1.984, 1.667, 20.048], [3.656, 5.544, 21.968], [7.062, 9.597, 18.158], [5.281, 1.638, 20.116], [1.904, 6.657, 22.253], [0.157, 1.787, 18.103], [3.78, 6.908, 18.195], [6.346, 4.037, 17.733], [8.905, 8.026, 23.726], [8.904, 10.468, 23.784], [7.124, 3.113, 19.636], [6.266, 9.283, 15.21], [5.383, 4.236, 20.087], [0.155, 2.819, 21.775], [8.792, 0.402, 18.381], [0.162, 8.32, 19.682], [3.605, 3.04, 19.706], [1.705, 0.064, 13.061], [5.406, 1.408, 22.255], [3.656, 8.07, 21.77], [1.904, 5.217, 23.78], [5.404, 5.217, 23.782], [5.381, 5.627, 18.604], [1.904, 1.407, 22.257], [8.906, 2.776, 23.73], [3.422, 6.259, 13.788], [3.731, 1.807, 17.986], [8.901, 5.217, 23.783], [7.153, 5.543, 21.967], [1.921, 4.209, 19.815], [7.158, 8.072, 21.77], [1.904, 8.026, 23.724], [7.157, 0.295, 21.967], [1.905, 10.467, 23.783], [3.649, 8.329, 19.66], [0.153, 4.071, 23.359], [3.693, 9.758, 18.11], [5.452, 6.928, 20.173], [9.043, 6.926, 19.918], [8.906, 1.409, 22.258], [0.152, 5.544, 21.969], [4.876, 3.867, 13.183], [7.113, 6.675, 18.146], [7.119, 1.614, 18.357], [1.171, 3.023, 15.977], [8.418, 0.26, 16.327], [9.231, 7.61, 16.584], [8.681, 6.301, 11.224], [0.598, 7.152, 18.012], [7.483, 7.302, 15.066], [8.733, 4.89, 16.22], [2.133, 7.978, 15.421], [1.947, 6.901, 20.122], [3.617, 10.174, 14.776], [5.692, 0.996, 16.318], [4.949, 2.945, 16.65], [0.37, 8.77, 16.202], [3.766, 4.345, 18.01], [0.81, 2.22, 11.85]]}, "structure_after_r2SCAN": {"cell_angstrom": [10.5, 10.5, 29.0], "elements": "O O O O O O Si O O O O O Si Si O O Si O O Si O O Si Si O O O Si O Si Si O O O O O Si O O O Si O O Si Si Si O Si Si Si Si Si O O Si Si O O O O O Si O O Si O O O O O O O Hf O Hf Hf O Hf Hf Hf O Hf O O O O O O O Hf Hf O Hf Hf O O O O Hf O O O Hf O O O O Hf O O O O O Hf O O O Hf Hf Hf O Hf O O O Hf Hf O O O O O O O O O O Hf Hf O O O Hf O Sr O O Sr O O Sr O Sr O O O Sr O Zr Zr O Sr", "tags": "110111010000111101000011111101010110011010100010111110011111100110000001211121212222122121212111212211212112111221112111122221221122122221211122111111111111111111", "positions_angstrom": [[7.133, 4.106, 14.819], [4.604, 1.545, 13.153], [5.738, 10.232, 6.328], [1.076, 6.341, 14.098], [9.349, 5.174, 13.582], [4.162, 0.634, 10.79], [6.43, 6.566, 7.557], [2.683, 5.598, 16.134], [1.25, 0.537, 7.441], [0.655, 1.933, 5.321], [3.642, 8.702, 6.767], [6.142, 5.999, 9.078], [7.643, 0.206, 15.507], [5.204, 6.928, 10.013], [10.068, 1.3, 9.1], [6.393, 10.322, 11.93], [0.728, 7.141, 7.958], [2.195, 1.734, 9.563], [9.621, 7.134, 5.411], [8.644, 1.46, 8.296], [10.139, 5.967, 7.715], [3.02, 0.403, 5.648], [3.892, 7.182, 12.422], [9.055, 1.688, 13.34], [4.949, 8.349, 12.844], [7.881, 0.813, 13.973], [7.625, 7.902, 12.468], [0.523, 5.084, 13.178], [0.461, 9.756, 5.216], [6.356, 8.712, 12.007], [0.999, 1.764, 8.478], [4.685, 6.17, 11.36], [2.16, 6.698, 7.305], [0.87, 7.431, 9.553], [7.466, 4.511, 11.065], [4.944, 6.432, 6.842], [1.363, 0.512, 5.825], [7.833, 2.459, 9.281], [10.414, 0.864, 12.929], [7.773, 0.113, 8.07], [3.201, 0.388, 9.568], [8.379, 9.39, 5.899], [8.601, 2.285, 11.892], [7.14, 9.61, 6.956], [4.124, 10.233, 6.706], [3.674, 7.267, 7.477], [6.068, 2.356, 11.21], [10.28, 2.947, 6.306], [2.471, 6.557, 14.9], [0.64, 9.856, 13.044], [1.534, 8.438, 10.676], [7.559, 2.957, 10.835], [1.334, 3.769, 13.643], [0.056, 8.493, 7.362], [9.87, 8.713, 5.909], [5.349, 1.046, 11.849], [0.337, 8.99, 11.618], [2.633, 7.713, 11.602], [0.532, 5.36, 11.617], [10.465, 9.081, 14.274], [9.42, 2.796, 14.486], [9.252, 5.818, 6.359], [8.962, 2.128, 6.844], [5.995, 8.246, 10.457], [8.749, 4.248, 14.854], [9.746, 4.379, 5.715], [3.961, 7.389, 9.072], [6.796, 8.162, 7.62], [7.65, 5.815, 6.764], [4.055, 0.388, 8.199], [0.745, 3.134, 7.621], [2.26, 9.609, 9.792], [6.113, 6.844, 22.146], [9.416, 4.431, 19.28], [6.119, 0.492, 18.432], [9.831, 6.099, 17.847], [6.113, 2.96, 23.62], [7.877, 8.383, 19.525], [4.363, 4.256, 23.25], [2.601, 0.571, 18.229], [2.613, 2.961, 23.622], [7.864, 9.507, 23.247], [0.863, 0.477, 21.861], [7.863, 3.006, 21.665], [0.754, 9.924, 18.023], [6.116, 8.212, 23.618], [6.113, 10.652, 23.672], [2.272, 0.29, 16.21], [4.361, 3.005, 21.665], [2.725, 5.858, 18.265], [4.363, 9.506, 23.247], [9.571, 9.63, 19.804], [7.861, 4.256, 23.25], [0.744, 3.347, 19.484], [6.075, 9.585, 19.88], [0.957, 4.761, 17.924], [4.363, 0.478, 21.858], [4.362, 3.454, 15.187], [9.611, 6.842, 22.148], [0.867, 8.257, 21.661], [2.602, 9.637, 19.697], [9.635, 1.935, 19.992], [0.864, 9.504, 23.249], [2.693, 1.844, 19.932], [4.364, 5.729, 21.861], [7.751, 9.785, 18.089], [6.0, 1.835, 20.001], [2.613, 6.842, 22.145], [0.884, 1.992, 18.006], [4.454, 7.089, 18.08], [7.021, 4.198, 17.669], [9.614, 8.211, 23.619], [9.613, 10.653, 23.677], [7.791, 3.286, 19.533], [6.908, 9.3, 15.258], [6.064, 4.434, 19.998], [0.864, 3.004, 21.668], [9.462, 0.569, 18.326], [0.864, 8.503, 19.592], [4.312, 3.222, 19.592], [2.198, -0.298, 13.07], [6.114, 1.593, 22.147], [4.364, 8.256, 21.663], [2.613, 5.402, 23.673], [6.113, 5.402, 23.674], [6.05, 5.807, 18.512], [2.613, 1.592, 22.149], [9.614, 2.962, 23.622], [3.638, 6.266, 13.715], [4.459, 1.972, 17.877], [9.61, 5.402, 23.676], [7.862, 5.728, 21.86], [2.618, 4.384, 19.72], [7.867, 8.257, 21.662], [2.613, 8.211, 23.616], [7.866, 0.48, 21.86], [2.614, 10.652, 23.675], [4.348, 8.508, 19.546], [0.862, 4.256, 23.252], [4.395, 9.917, 17.935], [6.122, 7.128, 20.06], [9.75, 7.1, 19.812], [9.615, 1.594, 22.151], [0.861, 5.729, 21.862], [5.413, 4.074, 13.157], [7.791, 6.82, 18.101], [7.811, 1.8, 18.218], [1.848, 3.239, 15.966], [9.118, 0.323, 16.236], [9.825, 7.799, 16.616], [8.96, 6.311, 11.14], [1.281, 7.357, 17.907], [8.417, 7.551, 14.789], [9.314, 5.009, 16.149], [2.546, 8.115, 15.325], [2.64, 7.094, 20.015], [4.306, 10.05, 15.041], [6.394, 1.127, 16.179], [5.691, 3.135, 16.485], [0.862, 9.006, 16.164], [4.448, 4.523, 17.895], [2.126, 1.988, 12.336]]}, "run_times": ["melt and quench of 2 cells with the learned potential PET-MAD, 64 runs (162 atoms): 3,407 to 6,170 s each on 4 vCPUs (AMD EPYC).", "r²SCAN relaxation, 128 runs (162 atoms): 111 to 1,262 s each on 16 vCPUs (AMD EPYC, Intel Xeon).", "HSE06 single point, 4 runs (162 atoms): 439 to 702 s each on 16 vCPUs (AMD EPYC)."]}